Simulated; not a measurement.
{"formula": "HfRhGa", "space_group": "P-62m", "property": "dilute substitutional solute", "of": {"solute": "Si"}, "method": {"name": "r²SCAN supercell, relaxed in a fixed cell and corrected for its strain", "program": "dft", "known_error": "In pure non-magnetic metals, plain r²SCAN missed 22 measured heats of solution by 0.13 eV on average and up to 0.5, 32 changes of volume by 0.6 Å³ and up to 3.8, with transition metals' the worst, and 18 bindings with a vacancy by 0.07 eV and up to 0.2, and all three heats at saturation were 0.3 to 0.7 eV too high; no compound was checked."}, "notes": ["One atom of Si took the place of one of Ga or Rh or Hf in a supercell of 54 atoms that repeats every 9.7 Å, and the atoms were relaxed in the fixed cell. Each of four unlike sites was calculated.", "An element's sites are numbered in the order in which the structure lists them.", "The values leave out spin–orbit coupling."], "structure": {"cell": {"a": 7.28, "c": 3.237}, "sites": [["Hf", "3f", 0.3894, 0, 0], ["Rh", "1a", 0, 0, 0], ["Rh", "2d", "1/3", "2/3", 0.5], ["Ga", "3g", 0.7239, 0, 0.5]], "relaxed_in": "r²SCAN", "starting_structure": "a calculated one from the Materials Project"}, "values": {"replaces": "Ga", "heat_of_solution_from_its_element_eV": -1.15, "chemical_potential_of_the_replaced_atom_for_that_heat_from_its_element_eV": -0.73, "heat_of_solution_at_saturation_eV": 0.32, "change_of_volume_Å3_per_solute_atom": -1.9}, "ground_state": {"method": "r²SCAN", "program": "dft", "energy_above_hull_meV_per_atom": 0, "magnetic_order": "none"}, "notes_on_the_results": {"notes": ["Its heat of solution on Ga is −1.15 eV, counted from Si (space group Fd-3m), so dissolving it gives off heat. That is for the growth of the host that favours the solute most, with a chemical potential, counted from the element at 0 K, of −0.73 eV for Ga, in equilibrium with solid HfRh (structure by analogy). The heat would be −0.28 eV on Rh2, −0.11 eV on Rh1 and 0.81 eV on Hf, in the growth that favours each. So those differences needn't be site preferences. The Si prefers the site of Ga to that of Rh2 by 0.98 eV where the host is grown poorest in Ga, the site of Ga to that of Rh2 by 0.55 eV where it is poorest in Rh, and the site of Ga to that of Rh2 by 0.66 eV where it is poorest in Hf. At saturation the heat on Ga is 0.32 eV, with chemical potentials, counted from the elements at 0 K, of −1.15 eV for Si and −0.41 eV for Ga, in equilibrium with solid HfRhSi from the Materials Project. The higher the heat at saturation, the less dissolves.", "With the Si on Ga, relaxing moves the nearest atoms: 4 Rh by 0.05 to 0.24 Å inwards; 6 Hf by between 0.06 Å inwards and 0.06 Å outwards. The Si ends 0.10 Å off the site, and as nearest neighbours has 4 Rh at 2.43 to 2.58 Å and 6 Hf at 2.90 to 3.00 Å. By the cell's stress and the host's bulk modulus, each atom of Si would shrink the crystal by 1.9 Å³, or 11% of a mean atom's volume. The solute is set against the supercell relaxed without it, which lies 0.19 eV under the undistorted crystal. This state has no moments, and no run started with one on the solute.", "On Rh2 the Si would change the volume by +1.2 Å³, and has 3 Ga at 2.63 to 2.78 Å and 6 Hf at 2.81 to 2.86 Å. On Rh1 it would change the volume by +1.3 Å³, and has 6 Ga at 2.61 Å and 3 Hf at 2.79 Å. On Hf it would change the volume by −6.5 Å³, and has 5 Rh at 2.62 to 2.66 Å, 6 Ga at 2.91 to 3.23 Å and 2 Hf at 3.10 to 3.21 Å.", "No site between the atoms was calculated. Each cell was relaxed again after the Si had been pushed 0.3 Å off its place, so that no symmetry could hold it. That lowered the cell's energy by 0.19 eV for the lone Si on Rh2, and the results above are for that form. A lower form may still have been missed. Zero-point motion and the entropy of vibrations are left out."]}, "run_times": {"this_property": ["Choice of a supercell: 2 s on 16 vCPUs (AMD EPYC).", "r²SCAN single point (9 atoms, 1,050 k-points): 36 s on 16 vCPUs (AMD EPYC).", "r²SCAN single point, 16 runs: from 31 s (9 atoms, 1,050 k-points) to 6.1 min (54 atoms, 175 k-points) on 16 vCPUs, summing to 45 min.", "r²SCAN relaxation in a fixed cell, 13 runs (54 atoms, 3×3×3 k-mesh): from 68 s to 3.7 min (both of those: 6 steps) on 16 vCPUs, summing to 25 min.", "Together these used 19 vCPU-hours.", "Its runs, timed or not, include those on the perfect crystal, but not any shared ones behind its elements' energies and its competing phases."]}}